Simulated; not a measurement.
{"material": "amorphous Zr₀.₆Al₀.₄O₁.₁N₀.₄₇ on GaN", "family": "amorphous insulators on GaN and silicon carbide", "design": {"channel": "GaN", "host": "Zr", "guest": "Al", "share": 0.4, "nitrogen": 0.3}, "what": "one cell of amorphous Zr₀.₆Al₀.₄O₁.₁N₀.₄₇", "formula": "Al17Zr26N21O46", "method": "Quenched from the melt with the learned potential PET-MAD, which also gave the vibrations, and relaxed with its cell in r²SCAN (our DFT code). The gap with vibrations is from one snapshot, so its difference from the gap at rest is noisy. A gap is at Γ. It passes over one filled level for every 20 anions, and up to as many empty ones that are spread over fewer than ten atoms. The optical permittivity is from r²SCAN in VASP.", "check_against_measurements": {"summary": "Barriers for holes were compared with 18 photoemission values from three groups, mostly of simple oxides on GaN. A change of insulator within one group's values was 0.63 eV off, against 1.03 eV for predicting no change, but among the metal oxides alone it was hardly better than predicting no change. Barriers for electrons failed the same check (1.6 eV off, no better than no change), and oxynitrides, the interface's own dipole and the other properties are unchecked.", "properties": {"barrier for holes": {"bar": "missed, with an error in a change of 0.63 eV, where 0.5 was allowed and predicting no change gives 1.03", "least_change_taken_as_resolved": "0.65 eV"}}, "failed": {"barrier for electrons": "an error in a change of 1.63 eV, against a bar of 0.50 and 1.60 for predicting no change"}}, "known_limit": "Against 12 measured cases on GaN and SiC, ten of this method's conduction edges were within about 0.8 eV, as often high as low. MgO's was about 3 eV too low, and that of an oxide of Al and Ti 1.5 eV too high. So a change in the barrier for electrons between insulators was no better than predicting none.", "caveats": ["By our own rule, a cell is partly crystallised if its cations' strongest Bragg peak is over half a perfect crystal's. Glassy ones have 0.15 to 0.4 of it, and some lie between.", "The hybrid's gaps of these glasses can miss those of real films by about 2 eV either way. Silica's is 9.9 eV against a measured 8.9 (Afanas'ev and Stesmans, 2000), and MgO's barriers on GaN are 2.3 eV for holes and 0.1 for electrons, against a measured 1.2 and 2.8 (Supardan and colleagues, 2019)."], "quench_ps": 14.1, "partly_crystallised": false, "density_g_cm3": 4.375, "optical_permittivity_zz": 4.442, "gap_ev": {"r2scan": 2.926, "hse06": 3.756, "dielectric_dependent_pbe0": 4.306, "dielectric_dependent_pbe0_with_vibrations": 4.283}, "cations": {"Al": {"anions_around": 4.235, "median_bond_angstrom": 1.812}, "Zr": {"anions_around": 5.962, "median_bond_angstrom": 2.147}}, "largest_force_left_ev_angstrom": 0.03, "structure_from_learned_potential": {"lattice_angstrom": [[11.342, 0.0, 0.0], [0.0, 11.342, 0.0], [0.0, 0.0, 11.342]], "sites_fractional": [["Zr", 0.7301, 0.4092, 0.7441], ["O", 0.0163, 0.9276, 0.0257], ["O", 0.6665, 0.4268, 0.1123], ["Zr", 0.8719, 0.9232, 0.3006], ["Al", 0.2651, 0.0179, 0.6848], ["Zr", 0.3281, 0.7588, 0.3584], ["O", 0.9949, 0.6491, 0.9952], ["Zr", 0.0944, 0.9745, 0.4873], ["Al", 0.6072, 0.8418, 0.4391], ["O", 0.596, 0.5261, 0.7989], ["Al", 0.5681, 0.7041, 0.2191], ["O", 0.1152, 0.5471, 0.5755], ["Zr", 0.842, 0.7102, 0.0969], ["Al", 0.1809, 0.3011, 0.102], ["Al", 0.3954, 0.0203, 0.4465], ["Al", 0.935, 0.5511, 0.5583], ["O", 0.7069, 0.9935, 0.9623], ["Zr", 0.8627, 0.0477, 0.0362], ["Al", 0.4016, 0.8761, 0.8501], ["O", 0.1828, 0.3924, 0.249], ["O", 0.342, 0.6472, 0.6273], ["O", 0.954, 0.4103, 0.4795], ["N", 0.4196, 0.6459, 0.2199], ["Zr", 0.9483, 0.2305, 0.5509], ["O", 0.966, 0.7686, 0.2275], ["O", 0.2847, 0.4279, 0.0701], ["Al", 0.2387, 0.1776, 0.8553], ["N", 0.8811, 0.5437, 0.1734], ["O", 0.2729, 0.2019, 0.0015], ["N", 0.032, 0.3695, 0.0517], ["O", 0.854, 0.343, 0.2768], ["O", 0.3874, 0.9393, 0.7157], ["N", 0.6415, 0.1701, 0.273], ["Zr", 0.626, 0.9845, 0.1749], ["Zr", 0.0631, 0.5364, 0.1486], ["Zr", 0.6493, 0.5453, 0.9743], ["O", 0.9427, 0.1079, 0.8866], ["O", 0.5236, 0.8427, 0.1579], ["N", 0.6899, 0.9565, 0.3648], ["O", 0.2823, 0.8682, 0.2038], ["Al", 0.409, 0.5337, 0.5344], ["O", 0.886, 0.309, 0.7079], ["O", 0.0822, 0.7449, 0.7996], ["N", 0.3143, 0.7374, 0.8814], ["Zr", 0.7055, 0.8492, 0.859], ["Zr", 0.5865, 0.2596, 0.0916], ["O", 0.1809, 0.0399, 0.8204], ["O", 0.1495, 0.3183, 0.5601], ["Zr", 0.0098, 0.9777, 0.7857], ["N", 0.8046, 0.4285, 0.9088], ["Al", 0.0533, 0.113, 0.2679], ["N", 0.785, 0.8892, 0.1436], ["O", 0.1402, 0.9046, 0.6535], ["Al", 0.3878, 0.4468, 0.9559], ["N", 0.8983, 0.0954, 0.2218], ["O", 0.0737, 0.9582, 0.2938], ["Zr", 0.1486, 0.4351, 0.427], ["N", 0.1951, 0.675, 0.096], ["O", 0.6133, 0.2814, 0.7035], ["N", 0.501, 0.1005, 0.0898], ["O", 0.2653, 0.0473, 0.5284], ["N", 0.3035, 0.501, 0.8312], ["N", 0.5067, 0.1448, 0.4848], ["Al", 0.6806, 0.6291, 0.4848], ["N", 0.8006, 0.1783, 0.4688], ["N", 0.0511, 0.5056, 0.8016], ["O", 0.9641, 0.7015, 0.6027], ["O", 0.6279, 0.7063, 0.3587], ["O", 0.1662, 0.1625, 0.18], ["Zr", 0.3574, 0.4768, 0.2383], ["Zr", 0.1042, 0.8381, 0.1483], ["Zr", 0.9192, 0.6577, 0.8083], ["Zr", 0.1655, 0.726, 0.6109], ["N", 0.8598, 0.8578, 0.7514], ["O", 0.4665, 0.586, 0.9864], ["Al", 0.855, 0.8174, 0.5933], ["Zr", 0.3652, 0.7515, 0.0686], ["O", 0.1401, 0.2862, 0.8089], ["Al", 0.8899, 0.4855, 0.3351], ["O", 0.504, 0.3483, 0.9627], ["Al", 0.6624, 0.1033, 0.4354], ["O", 0.5615, 0.551, 0.5373], ["N", 0.7738, 0.6912, 0.9207], ["O", 0.7067, 0.7737, 0.5519], ["Al", 0.4886, 0.198, 0.3233], ["Zr", 0.4632, 0.2466, 0.6351], ["O", 0.3403, 0.1713, 0.7361], ["Zr", 0.1715, 0.6296, 0.9061], ["O", 0.0022, 0.075, 0.6357], ["N", 0.4472, 0.8665, 0.4369], ["O", 0.0397, 0.5456, 0.3304], ["O", 0.3561, 0.9299, 0.9928], ["O", 0.3789, 0.3989, 0.6091], ["O", 0.8268, 0.547, 0.6762], ["O", 0.3805, 0.0848, 0.3001], ["Zr", 0.9797, 0.354, 0.8618], ["O", 0.8176, 0.5748, 0.4418], ["O", 0.7616, 0.2116, 0.0579], ["O", 0.6707, 0.6549, 0.1205], ["Zr", 0.4436, 0.6383, 0.7886], ["Zr", 0.335, 0.0604, 0.1164], ["Al", 0.8023, 0.2019, 0.305], ["N", 0.3097, 0.5329, 0.406], ["N", 0.5411, 0.7915, 0.8304], ["O", 0.0545, 0.1472, 0.4182], ["Zr", 0.8412, 0.3793, 0.0946], ["O", 0.922, 0.9, 0.4795], ["N", 0.1797, 0.7977, 0.452], ["O", 0.4592, 0.3301, 0.2462], ["Zr", 0.1942, 0.425, 0.7046]]}, "structure_after_r2scan": {"lattice_angstrom": [[11.258, 0.019, 0.113], [0.019, 11.273, -0.244], [0.113, -0.244, 11.553]], "sites_fractional": [["Zr", 0.7386, 0.3991, 0.7439], ["O", 0.0213, 0.9394, 0.037], ["O", 0.6663, 0.4314, 0.1086], ["Zr", 0.8725, 0.9285, 0.301], ["Al", 0.2549, 0.0044, 0.6847], ["Zr", 0.3282, 0.7589, 0.3584], ["O", 0.9984, 0.654, 0.9963], ["Zr", 0.0913, 0.9716, 0.4844], ["Al", 0.6072, 0.8472, 0.436], ["O", 0.6044, 0.5211, 0.799], ["Al", 0.5713, 0.7037, 0.219], ["O", 0.1105, 0.5588, 0.5805], ["Zr", 0.8457, 0.7142, 0.0929], ["Al", 0.1826, 0.302, 0.1001], ["Al", 0.3909, 0.0235, 0.4429], ["Al", 0.9338, 0.5602, 0.5573], ["O", 0.7112, 0.991, 0.9756], ["Zr", 0.8709, 0.0505, 0.0439], ["Al", 0.3833, 0.86, 0.8491], ["O", 0.1799, 0.4034, 0.2477], ["O", 0.3366, 0.628, 0.6423], ["O", 0.9541, 0.4181, 0.4746], ["N", 0.4228, 0.6427, 0.2179], ["Zr", 0.9487, 0.2413, 0.5387], ["O", 0.9702, 0.7698, 0.2236], ["O", 0.2961, 0.4184, 0.0737], ["Al", 0.244, 0.1725, 0.8512], ["N", 0.8809, 0.5499, 0.175], ["O", 0.2693, 0.1959, 0.9974], ["N", 0.0366, 0.3743, 0.05], ["O", 0.85, 0.3519, 0.2742], ["O", 0.3235, 0.8722, 0.7118], ["N", 0.6408, 0.1704, 0.2739], ["Zr", 0.6268, 0.9845, 0.1741], ["Zr", 0.0658, 0.5427, 0.1571], ["Zr", 0.6563, 0.5451, 0.9714], ["O", 0.9446, 0.1337, 0.898], ["O", 0.5247, 0.8411, 0.1596], ["N", 0.6899, 0.9582, 0.361], ["O", 0.2832, 0.8661, 0.2039], ["Al", 0.4081, 0.5287, 0.5355], ["O", 0.893, 0.3024, 0.7075], ["O", 0.0933, 0.7264, 0.7971], ["N", 0.3196, 0.7186, 0.8953], ["Zr", 0.7017, 0.8522, 0.8593], ["Zr", 0.5866, 0.2606, 0.0943], ["O", 0.1688, 0.0423, 0.8145], ["O", 0.1522, 0.3296, 0.551], ["Zr", 0.9902, 0.0093, 0.7695], ["N", 0.8089, 0.4228, 0.9095], ["Al", 0.0593, 0.1141, 0.2693], ["N", 0.7897, 0.892, 0.1472], ["O", 0.1095, 0.9097, 0.6506], ["Al", 0.3948, 0.4368, 0.956], ["N", 0.9033, 0.0991, 0.224], ["O", 0.0779, 0.9587, 0.2937], ["Zr", 0.1474, 0.4485, 0.4268], ["N", 0.1984, 0.6677, 0.0998], ["O", 0.6169, 0.2763, 0.6941], ["N", 0.4999, 0.0999, 0.0934], ["O", 0.2637, 0.0422, 0.5355], ["N", 0.3107, 0.4849, 0.8334], ["N", 0.505, 0.1456, 0.4808], ["Al", 0.675, 0.6368, 0.4841], ["N", 0.8, 0.1884, 0.4602], ["N", 0.0531, 0.4958, 0.8075], ["O", 0.9506, 0.7093, 0.6158], ["O", 0.6275, 0.7063, 0.3571], ["O", 0.1704, 0.1685, 0.1821], ["Zr", 0.3595, 0.4763, 0.2385], ["Zr", 0.1079, 0.8393, 0.1453], ["Zr", 0.9277, 0.6441, 0.8064], ["Zr", 0.1766, 0.738, 0.6249], ["N", 0.845, 0.8905, 0.747], ["O", 0.4733, 0.5776, 0.9852], ["Al", 0.8491, 0.8279, 0.5954], ["Zr", 0.3695, 0.746, 0.0715], ["O", 0.152, 0.2817, 0.796], ["Al", 0.8876, 0.4949, 0.3345], ["O", 0.5106, 0.3355, 0.9604], ["Al", 0.6629, 0.109, 0.4291], ["O", 0.5587, 0.5583, 0.5395], ["N", 0.7781, 0.6954, 0.9151], ["O", 0.7008, 0.7843, 0.5493], ["Al", 0.486, 0.1976, 0.3223], ["Zr", 0.4635, 0.2387, 0.6364], ["O", 0.3555, 0.1379, 0.7399], ["Zr", 0.174, 0.617, 0.9122], ["O", 0.9957, 0.0922, 0.6248], ["N", 0.4459, 0.8694, 0.4345], ["O", 0.0366, 0.5576, 0.3352], ["O", 0.346, 0.9266, 0.99], ["O", 0.3835, 0.3899, 0.6025], ["O", 0.8351, 0.5361, 0.6791], ["O", 0.3753, 0.0854, 0.3016], ["Zr", 0.9857, 0.3375, 0.8642], ["O", 0.8152, 0.5816, 0.4468], ["O", 0.7647, 0.2133, 0.071], ["O", 0.6738, 0.6602, 0.1146], ["Zr", 0.4488, 0.6246, 0.7902], ["Zr", 0.3329, 0.0602, 0.1152], ["Al", 0.8007, 0.2099, 0.3001], ["N", 0.3126, 0.5395, 0.4082], ["N", 0.534, 0.7953, 0.8242], ["O", 0.0595, 0.1488, 0.4172], ["Zr", 0.8431, 0.3838, 0.0948], ["O", 0.9188, 0.9003, 0.4773], ["N", 0.184, 0.7993, 0.4594], ["O", 0.4608, 0.329, 0.2476], ["Zr", 0.1949, 0.4285, 0.7006]]}, "run_times": ["r²SCAN and HSE06 on the channel's crystal in our DFT code (4 atoms): 11 s on 16 vCPUs (Intel Xeon).", "melt, quench and vibrations of the glass with PET-MAD, 6 runs (110 atoms): 2,442 to 2,514 s each on 4 vCPUs (AMD EPYC).", "r²SCAN relaxation of the glass in our DFT code, 6 runs (110 atoms): 165 to 437 s each on 16 vCPUs (AMD EPYC).", "levels of the glass in our DFT code, once with HSE06 and twice with dielectric-dependent PBE0, 6 runs (110 atoms): 210 to 384 s each on 16 vCPUs (AMD EPYC, Intel Xeon).", "melt and quench of the insulator on the channel with PET-MAD, 10 runs (291 atoms): 692 to 2,044 s each on 16 vCPUs (AMD EPYC, Intel Xeon).", "r²SCAN relaxation of the stack in our DFT code, 10 runs (381 atoms): 351 to 694 s each on 16 vCPUs (AMD EPYC, Intel Xeon)."]}